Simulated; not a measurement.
{"formula": "BiHgSbS4", "space_group": "C2/m", "property": "Bader charges", "method": {"name": "r²SCAN+rVV10, with Bader's analysis of the density", "program": "our DFT code", "known_error": "In our tests on over 100 crystals, our DFT code's and VASP's mean charges of an element differed by 0.01 e in the median, and by about 0.3 e at most, in perchlorates, where our DFT code's match a calculation with all the electrons."}, "notes": ["Sites are numbered by element in the order of the structure's list, and are given only where an element's atoms differ by 0.05 e or more.", "A Bader charge is not an oxidation state: in a salt it's usually smaller, and in an alloy it also counts how the atoms share the space.", "Our own script averages the atoms' charges, and gives any maximum of the density on a bond between two like atoms of a non-metal or metalloid to those atoms.", "The values leave out spin–orbit coupling.", "The remaining notes are on the crystal's structure and ground state.", "Without spin–orbit coupling, the gap in r²SCAN+rVV10 of a compound of Pb, Bi or Po can be far wider than the real one, as it is in PbTe and Bi₂Te₃.", "With spin–orbit coupling a gap in r²SCAN+rVV10 is usually too narrow, so it needn't be nearer the real one than the gap without."], "structure": {"cell": {"a": 14.295, "b": 4.007, "c": 14.074, "beta": 118.98}, "sites": [["Bi", "4i", 0.2254, 0, 0.368], ["Hg", "2a", 0, 0, 0], ["Hg", "2c", 0, 0, 0.5], ["Sb", "4i", 0.3487, 0, 0.1325], ["S", "4i", 0.006, 0, 0.8349], ["S", "4i", 0.1564, 0, 0.6714], ["S", "4i", 0.306, 0, 0.9386], ["S", "4i", 0.3742, 0, 0.572]], "relaxed_in": "r²SCAN+rVV10", "starting_structure": "a calculated one, made by putting other elements into a structure from the Materials Project or the Crystallography Open Database and relaxing it with the learned potential PET-OMat"}, "values": {"mean_charges_e": {"Bi": 1.35, "Hg": 0.58, "Sb": 1.3, "S": -0.81}, "charges_of_unlike_sites_e": {"S1": -0.73, "S2": -0.76, "S3": -0.86, "S4": -0.88}, "mean_basin_volumes_Å3": {"Bi": 23.3, "Hg": 23.6, "Sb": 21.7, "S": 26.9}}, "ground_state": {"method": "r²SCAN+rVV10", "program": "our DFT code", "energy_above_hull_meV_per_atom": 5, "magnetic_order": "none"}, "run_times": {"this_property": ["Our DFT code, r²SCAN+rVV10 single point with Bader charges (14 atoms, 135 k-points): 14 s on 16 vCPUs (Intel Xeon)."]}}